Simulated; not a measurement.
{"conductor": "NbP (TaAs type)", "space_group": "I4_1md (109)", "shape": "a free-standing (112) film whose faces are the two unlike sides of one cut, with the upper ending in Nb", "atoms_in_the_bare_cut's_repeat": "Nb6P6", "nominal_thickness_nm_at_r²SCAN's_lattice": 0.66, "series": ["The (112) films of NbP (TaAs type) whose faces are the two unlike sides of one cut, with the upper ending in Nb", "Conductors' bare films of about 0.7 nm in thickness"], "about": "The ballistic conductance counts the channels that are open along the current, with the atoms at rest. It's the most that this perfect periodic structure could pass, with ideal contacts, and isn't a resistivity: a real line conducts far less once it's longer than a mean free path, and roughness can scatter its surface's states most.", "method": "Plane-wave PAW DFT in VASP, in r²SCAN, PBEsol, RPBE and PBEsol+SOC, at 450 eV, with the datasets P and Nb_pv, about 15 Å of vacuum and no dipole correction. The structure is r²SCAN's, and in PBEsol and RPBE it's scaled evenly to that method's own bulk volume, without being relaxed again. PBEsol+SOC adds spin–orbit coupling to PBEsol's converged potential, without further self-consistency. The self-consistent run, which gives the work function, has a Gaussian smearing of 0.06 eV, and k-points that span 60 Å or more. In its fixed potential we took the bands and their slopes at 130 k-points in r²SCAN. Our own script then continued each level linearly across its cell of that mesh, found the chemical potential at 300 K, and averaged the number of open channels over the electrons' energies. The bulk's values are calculated likewise, along the same direction, with our tests' finer mesh and shorter step, which may still leave them a few per cent too high. The nominal thickness is that of a layer that holds the conductor's atoms at the bulk's mean volume for an atom. The excess energy is at 0 K, over as much of the bulk crystal as its atoms make. 1 fΩ m² is 10⁻¹⁵ Ω m², and one quantum is 77.5 µS.", "structure_found_by": "It's a flat cut through the crystal. It keeps r²SCAN's bulk lattice along its plane, in the shortest repeat. PBEsol relaxed all its atoms, both as cut and from a shaken start with no symmetry. The shaken one ended no lower, to within 5 meV, so r²SCAN then relaxed the other. Longer repeats and other packings weren't searched, so it needn't be the lowest form, and a real film might reconstruct or break up. r²SCAN's relaxation has 0.1 eV of smearing, and k-points that span 40 Å or more. With those it also tried a start with parallel moments and one with mixed signs. The cell is 0.052 eV lower with moments, so it was relaxed again with them, and the other methods start from those. Each method's final run also started from larger moments, whose state is taken, with no further relaxation, if it's over 3 meV lower. Another magnetic order may be lower still.", "tests": "Our sums gave free electrons' exact conductance within 1% in one, two and three dimensions, but they can miscount at a node or a small gap, usually upwards, unless the mesh there is very fine. Several metals' bulk conductances are within about 1% of those that a second code, our DFT code, gave by another method, and CoSi's and CuAl2's within 3%. A finer mesh moved most tested bulks' by at most about 1%. In seven films, of Cu, Ru, Mo, NiAl, MoP, CoSi and NbAs, a cutoff of 600 eV, 5 Å more vacuum, denser k-points or a finer mesh for the bands moved r²SCAN's conductance by at most 1.1%, its excess energy by 0.4% and its work function by 0.03 eV (0.7%). ", "lab_check": "The conductance hasn't been checked against measurements. The work functions missed our check, on 24 clean faces of ten elements, in films of 1.5 nm or more, against Derry, Kern and Worth's recommended values (as arXiv:1902.07811 quotes them). On average r²SCAN's were 0.28 eV (5.9%) off, PBEsol's 0.20 eV (4.2%) and RPBE's 0.41 eV (8.7%), mostly too low, where our mark was 5%. Their changes between faces were 38 to 43% off, against a mark of 35%, though about 89% had the right sign.", "doubts": ["Some of these results are doubtful; see the notes after them."], "results": {"r²SCAN": {"ballistic_conductance_along": {"[1-10]": {"in_quanta_of_2e2_over_h_per_nm_of_width": 1.21, "per_area_of_the_cross_section_per_fOhm_m2": 0.143, "the_bulk's_per_fOhm_m2": 0.0623, "over_the_bulk's": 2.29, "quanta_with_the_chemical_potential_shifted_by_eV": {"-0.2": 1.71, "-0.1": 1.74, "+0.1": 1.1, "+0.2": 2.51}, "percent_in_the_up_spin": 62, "conductivity_over_the_bulk's_if_all_states_had_one_lifetime": 0.787}, "[11-1]": {"in_quanta_of_2e2_over_h_per_nm_of_width": 1.29, "per_area_of_the_cross_section_per_fOhm_m2": 0.152, "the_bulk's_per_fOhm_m2": 0.035, "over_the_bulk's": 4.35, "quanta_with_the_chemical_potential_shifted_by_eV": {"-0.2": 1.43, "-0.1": 1.81, "+0.1": 1.1, "+0.2": 2.37}, "percent_in_the_up_spin": 57, "conductivity_over_the_bulk's_if_all_states_had_one_lifetime": 2.48}}, "density_of_states_at_the_chemical_potential_per_eV_and_atom_of_the_conductor": 0.345, "the_bulk's_density_of_states": 0.0444, "mean_of_the_two_faces'_work_functions_eV": 4.18, "excess_energy_eV_per_atom": 0.659, "excess_energy_per_nominal_surface_J_m2": 2.15, "moments_in_the_atoms'_spheres_muB": {"least": -0.03, "most": 0.83, "sum": 2.82}}, "PBEsol": {"lengths_scaled_by": 0.9912, "ballistic_conductance_along": {"[1-10]": {"in_quanta_of_2e2_over_h_per_nm_of_width": 4.65, "per_area_of_the_cross_section_per_fOhm_m2": 0.554, "the_bulk's_per_fOhm_m2": 0.0672, "over_the_bulk's": 8.24, "quanta_with_the_chemical_potential_shifted_by_eV": {"-0.2": 3.38, "-0.1": 3.48, "+0.1": 4.13, "+0.2": 4.36}, "conductivity_over_the_bulk's_if_all_states_had_one_lifetime": 3.43}, "[11-1]": {"in_quanta_of_2e2_over_h_per_nm_of_width": 3.41, "per_area_of_the_cross_section_per_fOhm_m2": 0.406, "the_bulk's_per_fOhm_m2": 0.0378, "over_the_bulk's": 10.7, "quanta_with_the_chemical_potential_shifted_by_eV": {"-0.2": 3.19, "-0.1": 3.88, "+0.1": 3.06, "+0.2": 3.12}, "conductivity_over_the_bulk's_if_all_states_had_one_lifetime": 5.49}}, "density_of_states_at_the_chemical_potential_per_eV_and_atom_of_the_conductor": 1.07, "the_bulk's_density_of_states": 0.0478, "mean_of_the_two_faces'_work_functions_eV": 4.2, "excess_energy_eV_per_atom": 0.72, "excess_energy_per_nominal_surface_J_m2": 2.4, "moments_in_the_atoms'_spheres_muB": "none"}, "RPBE": {"lengths_scaled_by": 1.0047, "ballistic_conductance_along": {"[1-10]": {"in_quanta_of_2e2_over_h_per_nm_of_width": 3.48, "per_area_of_the_cross_section_per_fOhm_m2": 0.409, "the_bulk's_per_fOhm_m2": 0.0644, "over_the_bulk's": 6.34, "quanta_with_the_chemical_potential_shifted_by_eV": {"-0.2": 2.23, "-0.1": 3.7, "+0.1": 3.89, "+0.2": 3.15}, "percent_in_the_up_spin": 53, "conductivity_over_the_bulk's_if_all_states_had_one_lifetime": 2.61}, "[11-1]": {"in_quanta_of_2e2_over_h_per_nm_of_width": 3.37, "per_area_of_the_cross_section_per_fOhm_m2": 0.396, "the_bulk's_per_fOhm_m2": 0.0364, "over_the_bulk's": 10.9, "quanta_with_the_chemical_potential_shifted_by_eV": {"-0.2": 2.01, "-0.1": 3.0, "+0.1": 3.37, "+0.2": 2.48}, "percent_in_the_up_spin": 44, "conductivity_over_the_bulk's_if_all_states_had_one_lifetime": 6.42}}, "density_of_states_at_the_chemical_potential_per_eV_and_atom_of_the_conductor": 0.894, "the_bulk's_density_of_states": 0.0503, "mean_of_the_two_faces'_work_functions_eV": 3.99, "excess_energy_eV_per_atom": 0.585, "excess_energy_per_nominal_surface_J_m2": 1.9, "moments_in_the_atoms'_spheres_muB": {"least": -0.01, "most": 0.41, "sum": 1.2}}, "PBEsol+SOC": {"lengths_scaled_by": 0.9912, "ballistic_conductance_along": {"[1-10]": {"in_quanta_of_2e2_over_h_per_nm_of_width": 4.58, "per_area_of_the_cross_section_per_fOhm_m2": 0.544, "the_bulk's_per_fOhm_m2": 0.0602, "over_the_bulk's": 9.04, "quanta_with_the_chemical_potential_shifted_by_eV": {"-0.2": 3.32, "-0.1": 3.5, "+0.1": 4.09, "+0.2": 4.3}, "conductivity_over_the_bulk's_if_all_states_had_one_lifetime": 3.99}, "[11-1]": {"in_quanta_of_2e2_over_h_per_nm_of_width": 3.13, "per_area_of_the_cross_section_per_fOhm_m2": 0.372, "the_bulk's_per_fOhm_m2": 0.0344, "over_the_bulk's": 10.8, "quanta_with_the_chemical_potential_shifted_by_eV": {"-0.2": 3.14, "-0.1": 3.79, "+0.1": 2.82, "+0.2": 2.98}, "conductivity_over_the_bulk's_if_all_states_had_one_lifetime": 5.8}}, "density_of_states_at_the_chemical_potential_per_eV_and_atom_of_the_conductor": 1.06, "the_bulk's_density_of_states": 0.0472}}, "agreement_on_the_conductance_per_area": {"[1-10]": {"range_across_methods_as_percent_of_their_mean": 100, "it_is": "above the bulk's in every method"}, "[11-1]": {"range_across_methods_as_percent_of_their_mean": 76, "it_is": "above the bulk's in every method"}}, "inside_the_film": {"about": "In r²SCAN. The shares of the conductance along [1-10] weigh each state by its projections on the atoms' spheres, which favour d orbitals.", "layers": 6, "spacings_of_the_top_layers_in_the_bulk_and_here_A": [[0.363, 0.029], [1.827, 1.976], [0.363, 0.399]], "percent_of_the_conductance_by_layer_from_the_top": [["Nb2", 41.9], ["P2", 4.4], ["Nb2", 18.4], ["P2", 1.3], ["Nb2", 31.7], ["P2", 2.2]]}, "structure_in_r²SCAN": {"repeat_A": [[4.7377, 0.0, 0.0], [0.0, 6.2069, 0.0]], "currents'_directions": {"[1-10]": [1.0, 0.0, 0.0], "[11-1]": [0.0, -1.0, 0.0]}, "atoms_A": [["P", 1.085, 4.042, 7.422], ["P", 2.468, 0.939, 7.422], ["Nb", 3.494, 4.907, 7.924], ["Nb", 0.059, 1.803, 7.924], ["P", 3.557, 3.106, 9.644], ["P", -0.004, 0.003, 9.644], ["Nb", 1.187, 3.999, 10.043], ["Nb", 2.366, 0.895, 10.043], ["P", 1.172, 2.216, 12.019], ["P", 2.381, 5.319, 12.019], ["Nb", 3.554, 3.102, 12.048], ["Nb", -0.001, -0.001, 12.048]], "their_moments_muB": [-0.02, -0.02, 0.63, 0.63, -0.03, -0.03, 0.01, 0.01, -0.02, -0.02, 0.82, 0.82]}, "notes_on_the_results": {"doubts": ["It has moments in r²SCAN, unlike the bulk in these runs. r²SCAN tends to overestimate a metal's moments, so they may be too large or spurious.", "The methods differ by over half on the largest moment, which is part of their spread."]}, "run_times": ["r²SCAN relaxation of a bulk crystal, in VASP, 2 runs (4 atoms): 45 to 303 s each on 16 vCPUs (AMD EPYC, Intel Xeon).", "r²SCAN bands of a bulk crystal, in VASP (4 atoms): 7,764 s on 32 vCPUs (AMD EPYC).", "PBEsol relaxation of a bulk crystal, in VASP, 2 runs (4 atoms): 20 to 93 s each on 16 vCPUs (AMD EPYC).", "PBEsol bands of a bulk crystal, in VASP (4 atoms): 2,304 s on 32 vCPUs (AMD EPYC).", "RPBE relaxation of a bulk crystal, in VASP, 2 runs (4 atoms): 23 to 115 s each on 16 vCPUs (AMD EPYC).", "RPBE bands of a bulk crystal, in VASP (4 atoms): 3,705 s on 32 vCPUs (AMD EPYC).", "PBEsol bands with spin–orbit coupling of a bulk crystal, in VASP (4 atoms): 16,345 s on 32 vCPUs (Intel Xeon).", "PBEsol relaxation of a film, in VASP, 2 runs (12 atoms): 349 to 705 s each on 16 vCPUs (AMD EPYC).", "r²SCAN relaxation of a film, in VASP, 2 runs (12 atoms): 904 to 2,641 s each on 16 vCPUs (Intel Xeon).", "r²SCAN single point of a film, in VASP, 3 runs (12 atoms): 799 to 1,855 s each on 16 vCPUs (AMD EPYC).", "r²SCAN bands of a film, in VASP (12 atoms): 3,979 s on 16 vCPUs (Intel Xeon).", "r²SCAN single point of a bulk crystal, in VASP (4 atoms): 1,030 s on 16 vCPUs (AMD EPYC).", "PBEsol bands of a film, in VASP (12 atoms): 2,097 s on 16 vCPUs (Intel Xeon).", "PBEsol single point of a film, in VASP (12 atoms): 429 s on 16 vCPUs (Intel Xeon).", "PBEsol single point of a bulk crystal, in VASP (4 atoms): 200 s on 16 vCPUs (Intel Xeon).", "RPBE bands of a film, in VASP (12 atoms): 2,668 s on 16 vCPUs (AMD EPYC).", "RPBE single point of a film, in VASP (12 atoms): 465 s on 16 vCPUs (AMD EPYC).", "RPBE single point of a bulk crystal, in VASP (4 atoms): 369 s on 16 vCPUs (AMD EPYC).", "PBEsol bands with spin–orbit coupling of a film, in VASP (12 atoms): 3,889 s on 16 vCPUs (AMD EPYC)."]}